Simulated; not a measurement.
{"material": "amorphous La₀.₆Ga₀.₄O₁.₅ on GaN", "family": "amorphous insulators on GaN and silicon carbide", "design": {"channel": "GaN", "host": "La", "guest": "Ga", "share": 0.4, "nitrogen": 0}, "what": "one periodic stack of amorphous La₀.₆Ga₀.₄O₁.₅ and GaN(0001), with two interfaces", "formula": "Ga137La25H18N120O72", "method": "Quenched from the melt with the learned potential PET-MAD, and partly relaxed in r²SCAN with the channel's inner planes held. The barriers use this stack's line-up, HSE06 edges for the channel, and dielectric-dependent PBE0 edges for the vibrating glass. The channel is two mirrored halves, whose backs are capped with hydrogen and face each other across a gap.", "check_against_measurements": {"summary": "Barriers for holes were compared with 18 photoemission values from three groups, mostly of simple oxides on GaN. A change of insulator within one group's values was 0.63 eV off, against 1.03 eV for predicting no change, but among the metal oxides alone it was hardly better than predicting no change. Barriers for electrons failed the same check (1.6 eV off, no better than no change), and oxynitrides, the interface's own dipole and the other properties are unchecked.", "properties": {"barrier for holes": {"bar": "missed, with an error in a change of 0.63 eV, where 0.5 was allowed and predicting no change gives 1.03", "least_change_taken_as_resolved": "0.65 eV"}}, "failed": {"barrier for electrons": "an error in a change of 1.63 eV, against a bar of 0.50 and 1.60 for predicting no change"}}, "known_limit": "Against 12 measured cases on GaN and SiC, ten of this method's conduction edges were within about 0.8 eV, as often high as low. MgO's was about 3 eV too low, and that of an oxide of Al and Ti 1.5 eV too high. So a change in the barrier for electrons between insulators was no better than predicting none.", "caveats": ["By our own rule, a cell is partly crystallised if its cations' strongest Bragg peak is over half a perfect crystal's. Glassy ones have 0.15 to 0.4 of it, and some lie between.", "The hybrid's gaps of these glasses can miss those of real films by about 2 eV either way. Silica's is 9.9 eV against a measured 8.9 (Afanas'ev and Stesmans, 2000), and MgO's barriers on GaN are 2.3 eV for holes and 0.1 for electrons, against a measured 1.2 and 2.8 (Supardan and colleagues, 2019)."], "against_photoemission": "This very pair wasn't compared. In the check's La₂O₃ on GaN, the barrier for holes is 0.97 eV below one group's measured value. This design may miss by another amount.", "quench_ps": 14.1, "partly_crystallised": false, "strongest_bragg_peak_of_the_cations": 0.254, "barriers_ev": {"electrons": 0.872, "holes": 1.334}, "r2scan_gap_at_one_k_point_ev": 2.342, "largest_force_left_ev_angstrom": 0.13, "structure_from_learned_potential": {"lattice_angstrom": [[9.567, 5.524, 0.0], [-9.567, 5.524, 0.0], [0.0, 0.0, 46.959]], "sites_fractional": [["Ga", 0.9969, 0.4961, 0.6003], ["Ga", 0.1621, 0.8281, 0.5961], ["Ga", 0.9962, 0.9962, 0.5991], ["Ga", 0.1653, 0.328, 0.5963], ["Ga", 0.326, 0.6613, 0.5976], ["Ga", 0.3291, 0.1618, 0.5935], ["Ga", 0.4962, 0.4937, 0.5947], ["Ga", 0.6594, 0.8239, 0.5993], ["Ga", 0.4909, 0.9902, 0.5971], ["Ga", 0.6627, 0.3228, 0.5956], ["Ga", 0.8262, 0.6579, 0.597], ["Ga", 0.83, 0.1621, 0.5952], ["N", 0.1598, 0.6593, 0.5836], ["N", 0.328, 0.9938, 0.5823], ["N", 0.1589, 0.1602, 0.583], ["N", 0.3293, 0.496, 0.5838], ["N", 0.4956, 0.8261, 0.5841], ["N", 0.4981, 0.3282, 0.582], ["N", 0.6635, 0.6626, 0.5833], ["N", 0.8284, 0.9916, 0.5847], ["N", 0.6597, 0.1557, 0.5833], ["N", 0.8313, 0.4934, 0.5842], ["N", 0.9929, 0.8287, 0.5849], ["N", 0.9995, 0.332, 0.584], ["Ga", 0.1654, 0.665, 0.5423], ["Ga", 0.333, 0.9987, 0.5414], ["Ga", 0.1648, 0.1656, 0.5416], ["Ga", 0.3327, 0.5, 0.542], ["Ga", 0.4999, 0.8324, 0.5425], ["Ga", 0.5003, 0.3331, 0.5411], ["Ga", 0.6669, 0.6671, 0.542], ["Ga", 0.8327, 0.9981, 0.5427], ["Ga", 0.6654, 0.1649, 0.5418], ["Ga", 0.8342, 0.4995, 0.5425], ["Ga", 0.9991, 0.8332, 0.5426], ["Ga", 0.0003, 0.3344, 0.5423], ["N", 0.0, 0.5, 0.5286], ["N", 0.1667, 0.8333, 0.5286], ["N", 0.0, 0.0, 0.5286], ["N", 0.1667, 0.3333, 0.5286], ["N", 0.3333, 0.6667, 0.5286], ["N", 0.3333, 0.1667, 0.5286], ["N", 0.5, 0.5, 0.5286], ["N", 0.6667, 0.8333, 0.5286], ["N", 0.5, 0.0, 0.5286], ["N", 0.6667, 0.3333, 0.5286], ["N", 0.8333, 0.6667, 0.5286], ["N", 0.8333, 0.1667, 0.5286], ["Ga", 0.0, 0.5, 0.4869], ["Ga", 0.1667, 0.8333, 0.4869], ["Ga", 0.0, 0.0, 0.4869], ["Ga", 0.1667, 0.3333, 0.4869], ["Ga", 0.3333, 0.6667, 0.4869], ["Ga", 0.3333, 0.1667, 0.4869], ["Ga", 0.5, 0.5, 0.4869], ["Ga", 0.6667, 0.8333, 0.4869], ["Ga", 0.5, 0.0, 0.4869], ["Ga", 0.6667, 0.3333, 0.4869], ["Ga", 0.8333, 0.6667, 0.4869], ["Ga", 0.8333, 0.1667, 0.4869], ["N", 0.1667, 0.6667, 0.4732], ["N", 0.3333, 1.0, 0.4732], ["N", 0.1667, 0.1667, 0.4732], ["N", 0.3333, 0.5, 0.4732], ["N", 0.5, 0.8333, 0.4732], ["N", 0.5, 0.3333, 0.4732], ["N", 0.6667, 0.6667, 0.4732], ["N", 0.8333, 1.0, 0.4732], ["N", 0.6667, 0.1667, 0.4732], ["N", 0.8333, 0.5, 0.4732], ["N", 0.0, 0.8333, 0.4732], ["N", 1.0, 0.3333, 0.4732], ["Ga", 0.1667, 0.6667, 0.4316], ["Ga", 0.3333, 1.0, 0.4316], ["Ga", 0.1667, 0.1667, 0.4316], ["Ga", 0.3333, 0.5, 0.4316], ["Ga", 0.5, 0.8333, 0.4316], ["Ga", 0.5, 0.3333, 0.4316], ["Ga", 0.6667, 0.6667, 0.4316], ["Ga", 0.8333, 1.0, 0.4316], ["Ga", 0.6667, 0.1667, 0.4316], ["Ga", 0.8333, 0.5, 0.4316], ["Ga", 0.0, 0.8333, 0.4316], ["Ga", 1.0, 0.3333, 0.4316], ["N", 0.0, 0.5, 0.4179], ["N", 0.1667, 0.8333, 0.4179], ["N", 0.0, 0.0, 0.4179], ["N", 0.1667, 0.3333, 0.4179], ["N", 0.3333, 0.6667, 0.4179], ["N", 0.3333, 0.1667, 0.4179], ["N", 0.5, 0.5, 0.4179], ["N", 0.6667, 0.8333, 0.4179], ["N", 0.5, 0.0, 0.4179], ["N", 0.6667, 0.3333, 0.4179], ["N", 0.8333, 0.6667, 0.4179], ["N", 0.8333, 0.1667, 0.4179], ["Ga", 0.0, 0.5, 0.3763], ["Ga", 0.1667, 0.8333, 0.3763], ["Ga", 0.0, 0.0, 0.3763], ["Ga", 0.1667, 0.3333, 0.3763], ["Ga", 0.3333, 0.6667, 0.3763], ["Ga", 0.3333, 0.1667, 0.3763], ["Ga", 0.5, 0.5, 0.3763], ["Ga", 0.6667, 0.8333, 0.3763], ["Ga", 0.5, 0.0, 0.3763], ["Ga", 0.6667, 0.3333, 0.3763], ["Ga", 0.8333, 0.6667, 0.3763], ["Ga", 0.8333, 0.1667, 0.3763], ["N", 0.1667, 0.6667, 0.3626], ["N", 0.3333, 1.0, 0.3626], ["N", 0.1667, 0.1667, 0.3626], ["N", 0.3333, 0.5, 0.3626], ["N", 0.5, 0.8333, 0.3626], ["N", 0.5, 0.3333, 0.3626], ["N", 0.6667, 0.6667, 0.3626], ["N", 0.8333, 1.0, 0.3626], ["N", 0.6667, 0.1667, 0.3626], ["N", 0.8333, 0.5, 0.3626], ["N", 0.0, 0.8333, 0.3626], ["N", 1.0, 0.3333, 0.3626], ["H", 0.3333, 1.0, 0.3409], ["H", 0.1667, 0.1667, 0.3409], ["H", 0.3333, 0.5, 0.3409], ["H", 0.5, 0.8333, 0.3409], ["H", 0.6667, 0.6667, 0.3409], ["H", 0.6667, 0.1667, 0.3409], ["H", 0.8333, 0.5, 0.3409], ["H", 0.0, 0.8333, 0.3409], ["H", 1.0, 0.3333, 0.3409], ["Ga", 0.0071, 0.4982, 0.9996], ["Ga", 0.1599, 0.8222, 0.001], ["Ga", 0.0037, 0.0006, 0.9983], ["Ga", 0.1695, 0.3351, 0.001], ["Ga", 0.3372, 0.6737, 0.005], ["Ga", 0.3343, 0.1692, 0.9995], ["Ga", 0.5027, 0.5121, 0.9976], ["Ga", 0.6727, 0.8404, 0.0029], ["Ga", 0.5013, 0.0073, 0.0024], ["Ga", 0.6707, 0.3404, 0.9983], ["Ga", 0.8358, 0.6722, 0.9988], ["Ga", 0.8384, 0.1696, 0.0003], ["N", 0.1657, 0.6634, 0.0158], ["N", 0.3295, 0.9981, 0.013], ["N", 0.1684, 0.1669, 0.0135], ["N", 0.3365, 0.5036, 0.0141], ["N", 0.5063, 0.843, 0.0156], ["N", 0.5031, 0.3405, 0.0114], ["N", 0.669, 0.6702, 0.0137], ["N", 0.8413, 0.0057, 0.0138], ["N", 0.6706, 0.1738, 0.0132], ["N", 0.8385, 0.504, 0.0118], ["N", 0.9996, 0.8352, 0.0138], ["N", 0.002, 0.3326, 0.0145], ["Ga", 0.1654, 0.6659, 0.0565], ["Ga", 0.3321, 0.9995, 0.0552], ["Ga", 0.1664, 0.166, 0.055], ["Ga", 0.3341, 0.4995, 0.0556], ["Ga", 0.5014, 0.835, 0.0567], ["Ga", 0.5007, 0.3347, 0.0543], ["Ga", 0.6669, 0.6662, 0.0552], ["Ga", 0.8356, 0.0015, 0.0554], ["Ga", 0.668, 0.1684, 0.0553], ["Ga", 0.8344, 0.5008, 0.0544], ["Ga", 0.9994, 0.8338, 0.0552], ["Ga", 0.0005, 0.3336, 0.0556], ["N", 0.0, 0.5, 0.0689], ["N", 0.1667, 0.8333, 0.0689], ["N", 0.0, 0.0, 0.0689], ["N", 0.1667, 0.3333, 0.0689], ["N", 0.3333, 0.6667, 0.0689], ["N", 0.3333, 0.1667, 0.0689], ["N", 0.5, 0.5, 0.0689], ["N", 0.6667, 0.8333, 0.0689], ["N", 0.5, 0.0, 0.0689], ["N", 0.6667, 0.3333, 0.0689], ["N", 0.8333, 0.6667, 0.0689], ["N", 0.8333, 0.1667, 0.0689], ["Ga", 0.0, 0.5, 0.1106], ["Ga", 0.1667, 0.8333, 0.1106], ["Ga", 0.0, 0.0, 0.1106], ["Ga", 0.1667, 0.3333, 0.1106], ["Ga", 0.3333, 0.6667, 0.1106], ["Ga", 0.3333, 0.1667, 0.1106], ["Ga", 0.5, 0.5, 0.1106], ["Ga", 0.6667, 0.8333, 0.1106], ["Ga", 0.5, 0.0, 0.1106], ["Ga", 0.6667, 0.3333, 0.1106], ["Ga", 0.8333, 0.6667, 0.1106], ["Ga", 0.8333, 0.1667, 0.1106], ["N", 0.1667, 0.6667, 0.1242], ["N", 0.3333, 1.0, 0.1242], ["N", 0.1667, 0.1667, 0.1242], ["N", 0.3333, 0.5, 0.1242], ["N", 0.5, 0.8333, 0.1242], ["N", 0.5, 0.3333, 0.1242], ["N", 0.6667, 0.6667, 0.1242], ["N", 0.8333, 1.0, 0.1242], ["N", 0.6667, 0.1667, 0.1242], ["N", 0.8333, 0.5, 0.1242], ["N", 0.0, 0.8333, 0.1242], ["N", 1.0, 0.3333, 0.1242], ["Ga", 0.1667, 0.6667, 0.1659], ["Ga", 0.3333, 1.0, 0.1659], ["Ga", 0.1667, 0.1667, 0.1659], ["Ga", 0.3333, 0.5, 0.1659], ["Ga", 0.5, 0.8333, 0.1659], ["Ga", 0.5, 0.3333, 0.1659], ["Ga", 0.6667, 0.6667, 0.1659], ["Ga", 0.8333, 1.0, 0.1659], ["Ga", 0.6667, 0.1667, 0.1659], ["Ga", 0.8333, 0.5, 0.1659], ["Ga", 0.0, 0.8333, 0.1659], ["Ga", 1.0, 0.3333, 0.1659], ["N", 0.0, 0.5, 0.1796], ["N", 0.1667, 0.8333, 0.1796], ["N", 0.0, 0.0, 0.1796], ["N", 0.1667, 0.3333, 0.1796], ["N", 0.3333, 0.6667, 0.1796], ["N", 0.3333, 0.1667, 0.1796], ["N", 0.5, 0.5, 0.1796], ["N", 0.6667, 0.8333, 0.1796], ["N", 0.5, 0.0, 0.1796], ["N", 0.6667, 0.3333, 0.1796], ["N", 0.8333, 0.6667, 0.1796], ["N", 0.8333, 0.1667, 0.1796], ["Ga", 0.0, 0.5, 0.2212], ["Ga", 0.1667, 0.8333, 0.2212], ["Ga", 0.0, 0.0, 0.2212], ["Ga", 0.1667, 0.3333, 0.2212], ["Ga", 0.3333, 0.6667, 0.2212], ["Ga", 0.3333, 0.1667, 0.2212], ["Ga", 0.5, 0.5, 0.2212], ["Ga", 0.6667, 0.8333, 0.2212], ["Ga", 0.5, 0.0, 0.2212], ["Ga", 0.6667, 0.3333, 0.2212], ["Ga", 0.8333, 0.6667, 0.2212], ["Ga", 0.8333, 0.1667, 0.2212], ["N", 0.1667, 0.6667, 0.2349], ["N", 0.3333, 1.0, 0.2349], ["N", 0.1667, 0.1667, 0.2349], ["N", 0.3333, 0.5, 0.2349], ["N", 0.5, 0.8333, 0.2349], ["N", 0.5, 0.3333, 0.2349], ["N", 0.6667, 0.6667, 0.2349], ["N", 0.8333, 1.0, 0.2349], ["N", 0.6667, 0.1667, 0.2349], ["N", 0.8333, 0.5, 0.2349], ["N", 0.0, 0.8333, 0.2349], ["N", 1.0, 0.3333, 0.2349], ["H", 0.3333, 1.0, 0.2566], ["H", 0.1667, 0.1667, 0.2566], ["H", 0.3333, 0.5, 0.2566], ["H", 0.5, 0.8333, 0.2566], ["H", 0.6667, 0.6667, 0.2566], ["H", 0.6667, 0.1667, 0.2566], ["H", 0.8333, 0.5, 0.2566], ["H", 0.0, 0.8333, 0.2566], ["H", 1.0, 0.3333, 0.2566], ["O", 0.092, 0.7295, 0.7475], ["La", 0.0248, 0.1808, 0.9318], ["Ga", 0.1757, 0.162, 0.6535], ["O", 0.5053, 0.5426, 0.9582], ["La", 0.2889, 0.5583, 0.7985], ["O", 0.8301, 0.4185, 0.8926], ["O", 0.1212, 0.7775, 0.9631], ["O", 0.7791, 0.9623, 0.821], ["O", 0.5445, 0.3108, 0.7962], ["O", 0.4838, 0.5237, 0.769], ["O", 0.0083, 0.7508, 0.8496], ["O", 0.8458, 0.1738, 0.6339], ["O", 0.267, 0.4724, 0.7066], ["O", 0.6629, 0.5388, 0.9051], ["O", 0.0061, 0.0057, 0.6405], ["O", 0.4228, 0.7981, 0.6852], ["La", 0.7085, 0.74, 0.9288], ["O", 0.4675, 0.8569, 0.8022], ["La", 0.9172, 0.559, 0.9334], ["O", 0.3444, 0.3803, 0.8172], ["La", 0.9723, 0.9427, 0.8548], ["O", 0.2526, 0.1595, 0.6883], ["O", 0.7339, 0.7907, 0.7615], ["La", 0.2389, 0.5473, 0.9343], ["Ga", 0.6454, 0.4686, 0.6476], ["La", 0.2311, 0.1444, 0.7988], ["O", 0.4521, 0.2936, 0.8762], ["Ga", 0.8325, 0.9261, 0.733], ["Ga", 0.3933, 0.8791, 0.7694], ["O", 0.0098, 0.9978, 0.9581], ["O", 0.5835, 0.3875, 0.6825], ["Ga", 0.8232, 0.2573, 0.8815], ["O", 0.2792, 0.9515, 0.7803], ["O", 0.6436, 0.5988, 0.8282], ["La", 0.1919, 0.9599, 0.9371], ["O", 0.6462, 0.3109, 0.6347], ["Ga", 0.5497, 0.6867, 0.7472], ["O", 0.6696, 0.8637, 0.9639], ["La", 0.0868, 0.2834, 0.7312], ["O", 0.8852, 0.5957, 0.702], ["Ga", 0.9258, 0.5673, 0.7387], ["O", 0.6772, 0.3335, 0.9573], ["O", 0.6775, 0.1293, 0.9079], ["La", 0.2343, 0.352, 0.8635], ["La", 0.4674, 0.3815, 0.7255], ["O", 0.2523, 0.195, 0.7487], ["La", 0.4559, 0.6121, 0.6682], ["O", 0.4542, 0.9726, 0.6359], ["La", 0.789, 0.0015, 0.6665], ["O", 0.9931, 0.4751, 0.6404], ["O", 0.8057, 0.6291, 0.6368], ["La", 0.586, 0.7747, 0.8481], ["O", 0.9871, 0.4429, 0.7268], ["O", 0.6831, 0.9167, 0.7145], ["O", 0.0765, 0.1687, 0.831], ["O", 0.7478, 0.2338, 0.8454], ["Ga", 0.5253, 0.466, 0.8032], ["O", 0.6531, 0.8127, 0.6386], ["O", 0.5166, 0.021, 0.9607], ["O", 0.3342, 0.1627, 0.9601], ["La", 0.6903, 0.4628, 0.8639], ["Ga", 0.3194, 0.107, 0.8752], ["O", 0.1365, 0.617, 0.8175], ["Ga", 0.6863, 0.3267, 0.7712], ["O", 0.9993, 0.9162, 0.7997], ["O", 0.3927, 0.7139, 0.7524], ["O", 0.3138, 0.661, 0.6369], ["O", 0.3145, 0.1614, 0.632], ["Ga", 0.683, 0.1765, 0.9469], ["O", 0.5632, 0.6184, 0.7128], ["La", 0.4514, 0.1409, 0.6656], ["O", 0.3361, 0.5969, 0.8512], ["Ga", 0.5392, 0.9513, 0.7083], ["O", 0.3584, 0.9946, 0.8991], ["O", 0.8361, 0.1734, 0.9602], ["O", 0.3503, 0.7163, 0.9669], ["O", 0.5001, 0.4869, 0.6338], ["La", 0.4604, 0.3568, 0.9305], ["Ga", 0.5133, 0.9724, 0.8962], ["La", 0.0201, 0.7168, 0.7993], ["O", 0.7094, 0.1861, 0.785], ["O", 0.1615, 0.3134, 0.6375], ["Ga", 0.0067, 0.3235, 0.6502], ["O", 0.8236, 0.6735, 0.9596], ["Ga", 0.3069, 0.8129, 0.6533], ["O", 0.6434, 0.321, 0.7335], ["La", 0.1954, 0.9751, 0.7298], ["O", 0.4961, 0.9233, 0.8589], ["O", 0.2784, 0.3827, 0.91], ["La", 0.9101, 0.2236, 0.8087], ["La", 0.2176, 0.652, 0.7155], ["O", 0.9847, 0.253, 0.8852], ["O", 0.1495, 0.0723, 0.8917], ["O", 0.8355, 0.5124, 0.7734], ["La", 0.9823, 0.7792, 0.6687], ["O", 0.6359, 0.1065, 0.6859], ["O", 0.9144, 0.0666, 0.7611], ["La", 0.7941, 0.3481, 0.6932], ["O", 0.4219, 0.9643, 0.7336], ["O", 0.1029, 0.3641, 0.7788], ["Ga", 0.5095, 0.854, 0.9522], ["O", 0.0278, 0.4833, 0.9608], ["La", 0.2131, 0.734, 0.8624], ["Ga", 0.8434, 0.9221, 0.7893], ["O", 0.133, 0.6406, 0.9049], ["O", 0.2124, 0.8444, 0.6878], ["O", 0.1744, 0.337, 0.9622], ["O", 0.4941, 0.813, 0.9138], ["O", 0.2972, 0.0442, 0.8386], ["O", 0.766, 0.837, 0.8804], ["La", 0.5278, 0.0797, 0.8216], ["O", 0.9569, 0.929, 0.7077], ["O", 0.1529, 0.8107, 0.6348], ["O", 0.9569, 0.2433, 0.6859]]}, "structure_after_r2scan": {"lattice_angstrom": [[9.567, 5.524, 0.0], [-9.567, 5.524, 0.0], [0.0, 0.0, 46.959]], "sites_fractional": [["Ga", 0.997, 0.4964, 0.6004], ["Ga", 0.1623, 0.8286, 0.5962], ["Ga", 0.9965, 0.9973, 0.5992], ["Ga", 0.1658, 0.3287, 0.5965], ["Ga", 0.3264, 0.6625, 0.5979], ["Ga", 0.3295, 0.1622, 0.5937], ["Ga", 0.4966, 0.4947, 0.5952], ["Ga", 0.66, 0.8249, 0.5997], ["Ga", 0.4919, 0.9919, 0.5973], ["Ga", 0.6636, 0.3244, 0.5959], ["Ga", 0.8271, 0.6593, 0.5973], ["Ga", 0.83, 0.1624, 0.5955], ["N", 0.1601, 0.6597, 0.5837], ["N", 0.3285, 0.9943, 0.5823], ["N", 0.1596, 0.1612, 0.583], ["N", 0.3297, 0.497, 0.584], ["N", 0.4961, 0.8272, 0.5843], ["N", 0.4986, 0.3292, 0.5822], ["N", 0.6639, 0.6633, 0.5835], ["N", 0.8289, 0.9924, 0.5848], ["N", 0.6606, 0.1573, 0.5833], ["N", 0.8319, 0.4946, 0.5842], ["N", 0.9935, 0.8297, 0.5848], ["N", 0.9997, 0.3322, 0.5841], ["Ga", 0.1655, 0.665, 0.5425], ["Ga", 0.3331, 0.9988, 0.5415], ["Ga", 0.1647, 0.1657, 0.5417], ["Ga", 0.3327, 0.5001, 0.5422], ["Ga", 0.4999, 0.8325, 0.5427], ["Ga", 0.5004, 0.3333, 0.5414], ["Ga", 0.667, 0.6673, 0.5422], ["Ga", 0.8327, 0.9981, 0.5429], ["Ga", 0.6654, 0.165, 0.5419], ["Ga", 0.8343, 0.4997, 0.5426], ["Ga", 0.999, 0.8333, 0.5427], ["Ga", 0.0004, 0.3345, 0.5425], ["N", 0.0, 0.5, 0.5286], ["N", 0.1667, 0.8333, 0.5286], ["N", 0.0, 0.0, 0.5286], ["N", 0.1667, 0.3333, 0.5286], ["N", 0.3333, 0.6667, 0.5286], ["N", 0.3333, 0.1667, 0.5286], ["N", 0.5, 0.5, 0.5286], ["N", 0.6667, 0.8333, 0.5286], ["N", 0.5, 0.0, 0.5286], ["N", 0.6667, 0.3333, 0.5286], ["N", 0.8333, 0.6667, 0.5286], ["N", 0.8333, 0.1667, 0.5286], ["Ga", 0.0, 0.5, 0.4869], ["Ga", 0.1667, 0.8333, 0.4869], ["Ga", 0.0, 0.0, 0.4869], ["Ga", 0.1667, 0.3333, 0.4869], ["Ga", 0.3333, 0.6667, 0.4869], ["Ga", 0.3333, 0.1667, 0.4869], ["Ga", 0.5, 0.5, 0.4869], ["Ga", 0.6667, 0.8333, 0.4869], ["Ga", 0.5, 0.0, 0.4869], ["Ga", 0.6667, 0.3333, 0.4869], ["Ga", 0.8333, 0.6667, 0.4869], ["Ga", 0.8333, 0.1667, 0.4869], ["N", 0.1667, 0.6667, 0.4732], ["N", 0.3333, 1.0, 0.4732], ["N", 0.1667, 0.1667, 0.4732], ["N", 0.3333, 0.5, 0.4732], ["N", 0.5, 0.8333, 0.4732], ["N", 0.5, 0.3333, 0.4732], ["N", 0.6667, 0.6667, 0.4732], ["N", 0.8333, 1.0, 0.4732], ["N", 0.6667, 0.1667, 0.4732], ["N", 0.8333, 0.5, 0.4732], ["N", 0.0, 0.8333, 0.4732], ["N", 1.0, 0.3333, 0.4732], ["Ga", 0.1667, 0.6667, 0.4316], ["Ga", 0.3333, 1.0, 0.4316], ["Ga", 0.1667, 0.1667, 0.4316], ["Ga", 0.3333, 0.5, 0.4316], ["Ga", 0.5, 0.8333, 0.4316], ["Ga", 0.5, 0.3333, 0.4316], ["Ga", 0.6667, 0.6667, 0.4316], ["Ga", 0.8333, 1.0, 0.4316], ["Ga", 0.6667, 0.1667, 0.4316], ["Ga", 0.8333, 0.5, 0.4316], ["Ga", 0.0, 0.8333, 0.4316], ["Ga", 1.0, 0.3333, 0.4316], ["N", 0.0, 0.5, 0.4179], ["N", 0.1667, 0.8333, 0.4179], ["N", 0.0, 0.0, 0.4179], ["N", 0.1667, 0.3333, 0.4179], ["N", 0.3333, 0.6667, 0.4179], ["N", 0.3333, 0.1667, 0.4179], ["N", 0.5, 0.5, 0.4179], ["N", 0.6667, 0.8333, 0.4179], ["N", 0.5, 0.0, 0.4179], ["N", 0.6667, 0.3333, 0.4179], ["N", 0.8333, 0.6667, 0.4179], ["N", 0.8333, 0.1667, 0.4179], ["Ga", 0.0, 0.5, 0.3763], ["Ga", 0.1667, 0.8333, 0.3763], ["Ga", 0.0, 0.0, 0.3763], ["Ga", 0.1667, 0.3333, 0.3763], ["Ga", 0.3333, 0.6667, 0.3763], ["Ga", 0.3333, 0.1667, 0.3763], ["Ga", 0.5, 0.5, 0.3763], ["Ga", 0.6667, 0.8333, 0.3763], ["Ga", 0.5, 0.0, 0.3763], ["Ga", 0.6667, 0.3333, 0.3763], ["Ga", 0.8333, 0.6667, 0.3763], ["Ga", 0.8333, 0.1667, 0.3763], ["N", 0.1667, 0.6667, 0.3626], ["N", 0.3333, 1.0, 0.3626], ["N", 0.1667, 0.1667, 0.3626], ["N", 0.3333, 0.5, 0.3626], ["N", 0.5, 0.8333, 0.3626], ["N", 0.5, 0.3333, 0.3626], ["N", 0.6667, 0.6667, 0.3626], ["N", 0.8333, 1.0, 0.3626], ["N", 0.6667, 0.1667, 0.3626], ["N", 0.8333, 0.5, 0.3626], ["N", 0.0, 0.8333, 0.3626], ["N", 1.0, 0.3333, 0.3626], ["H", 0.3333, 1.0, 0.3409], ["H", 0.1667, 0.1667, 0.3409], ["H", 0.3333, 0.5, 0.3409], ["H", 0.5, 0.8333, 0.3409], ["H", 0.6667, 0.6667, 0.3409], ["H", 0.6667, 0.1667, 0.3409], ["H", 0.8333, 0.5, 0.3409], ["H", 0.0, 0.8333, 0.3409], ["H", 1.0, 0.3333, 0.3409], ["Ga", 0.0082, 0.5003, 0.9995], ["Ga", 0.1619, 0.8251, 0.001], ["Ga", 0.005, 0.0019, 0.998], ["Ga", 0.1705, 0.3371, 0.0008], ["Ga", 0.3384, 0.6751, 0.0048], ["Ga", 0.3358, 0.1711, 0.9991], ["Ga", 0.5041, 0.5134, 0.9977], ["Ga", 0.6736, 0.8416, 0.0031], ["Ga", 0.5032, 0.009, 0.0024], ["Ga", 0.6725, 0.3419, 0.9985], ["Ga", 0.8374, 0.6745, 0.999], ["Ga", 0.8402, 0.171, 0.0003], ["N", 0.1671, 0.6654, 0.0157], ["N", 0.3319, 0.0006, 0.013], ["N", 0.1699, 0.1687, 0.0133], ["N", 0.3378, 0.5053, 0.0141], ["N", 0.5073, 0.8445, 0.0157], ["N", 0.5045, 0.3417, 0.0116], ["N", 0.6702, 0.6718, 0.0139], ["N", 0.8428, 0.007, 0.0139], ["N", 0.6724, 0.1751, 0.0133], ["N", 0.8399, 0.506, 0.012], ["N", 0.0014, 0.8373, 0.014], ["N", 0.0032, 0.3347, 0.0146], ["Ga", 0.1655, 0.666, 0.0563], ["Ga", 0.3323, 0.9999, 0.055], ["Ga", 0.1664, 0.1661, 0.0547], ["Ga", 0.3341, 0.4996, 0.0554], ["Ga", 0.5014, 0.8352, 0.0566], ["Ga", 0.5008, 0.3349, 0.0541], ["Ga", 0.667, 0.6663, 0.0552], ["Ga", 0.836, 0.0017, 0.0553], ["Ga", 0.6682, 0.1686, 0.0552], ["Ga", 0.8345, 0.5011, 0.0543], ["Ga", 0.9994, 0.834, 0.0551], ["Ga", 0.0005, 0.3338, 0.0554], ["N", 0.0, 0.5, 0.0689], ["N", 0.1667, 0.8333, 0.0689], ["N", 0.0, 0.0, 0.0689], ["N", 0.1667, 0.3333, 0.0689], ["N", 0.3333, 0.6667, 0.0689], ["N", 0.3333, 0.1667, 0.0689], ["N", 0.5, 0.5, 0.0689], ["N", 0.6667, 0.8333, 0.0689], ["N", 0.5, 0.0, 0.0689], ["N", 0.6667, 0.3333, 0.0689], ["N", 0.8333, 0.6667, 0.0689], ["N", 0.8333, 0.1667, 0.0689], ["Ga", 0.0, 0.5, 0.1106], ["Ga", 0.1667, 0.8333, 0.1106], ["Ga", 0.0, 0.0, 0.1106], ["Ga", 0.1667, 0.3333, 0.1106], ["Ga", 0.3333, 0.6667, 0.1106], ["Ga", 0.3333, 0.1667, 0.1106], ["Ga", 0.5, 0.5, 0.1106], ["Ga", 0.6667, 0.8333, 0.1106], ["Ga", 0.5, 0.0, 0.1106], ["Ga", 0.6667, 0.3333, 0.1106], ["Ga", 0.8333, 0.6667, 0.1106], ["Ga", 0.8333, 0.1667, 0.1106], ["N", 0.1667, 0.6667, 0.1242], ["N", 0.3333, 1.0, 0.1242], ["N", 0.1667, 0.1667, 0.1242], ["N", 0.3333, 0.5, 0.1242], ["N", 0.5, 0.8333, 0.1242], ["N", 0.5, 0.3333, 0.1242], ["N", 0.6667, 0.6667, 0.1242], ["N", 0.8333, 1.0, 0.1242], ["N", 0.6667, 0.1667, 0.1242], ["N", 0.8333, 0.5, 0.1242], ["N", 0.0, 0.8333, 0.1242], ["N", 1.0, 0.3333, 0.1242], ["Ga", 0.1667, 0.6667, 0.1659], ["Ga", 0.3333, 1.0, 0.1659], ["Ga", 0.1667, 0.1667, 0.1659], ["Ga", 0.3333, 0.5, 0.1659], ["Ga", 0.5, 0.8333, 0.1659], ["Ga", 0.5, 0.3333, 0.1659], ["Ga", 0.6667, 0.6667, 0.1659], ["Ga", 0.8333, 1.0, 0.1659], ["Ga", 0.6667, 0.1667, 0.1659], ["Ga", 0.8333, 0.5, 0.1659], ["Ga", 0.0, 0.8333, 0.1659], ["Ga", 1.0, 0.3333, 0.1659], ["N", 0.0, 0.5, 0.1796], ["N", 0.1667, 0.8333, 0.1796], ["N", 0.0, 0.0, 0.1796], ["N", 0.1667, 0.3333, 0.1796], ["N", 0.3333, 0.6667, 0.1796], ["N", 0.3333, 0.1667, 0.1796], ["N", 0.5, 0.5, 0.1796], ["N", 0.6667, 0.8333, 0.1796], ["N", 0.5, 0.0, 0.1796], ["N", 0.6667, 0.3333, 0.1796], ["N", 0.8333, 0.6667, 0.1796], ["N", 0.8333, 0.1667, 0.1796], ["Ga", 0.0, 0.5, 0.2212], ["Ga", 0.1667, 0.8333, 0.2212], ["Ga", 0.0, 0.0, 0.2212], ["Ga", 0.1667, 0.3333, 0.2212], ["Ga", 0.3333, 0.6667, 0.2212], ["Ga", 0.3333, 0.1667, 0.2212], ["Ga", 0.5, 0.5, 0.2212], ["Ga", 0.6667, 0.8333, 0.2212], ["Ga", 0.5, 0.0, 0.2212], ["Ga", 0.6667, 0.3333, 0.2212], ["Ga", 0.8333, 0.6667, 0.2212], ["Ga", 0.8333, 0.1667, 0.2212], ["N", 0.1667, 0.6667, 0.2349], ["N", 0.3333, 1.0, 0.2349], ["N", 0.1667, 0.1667, 0.2349], ["N", 0.3333, 0.5, 0.2349], ["N", 0.5, 0.8333, 0.2349], ["N", 0.5, 0.3333, 0.2349], ["N", 0.6667, 0.6667, 0.2349], ["N", 0.8333, 1.0, 0.2349], ["N", 0.6667, 0.1667, 0.2349], ["N", 0.8333, 0.5, 0.2349], ["N", 0.0, 0.8333, 0.2349], ["N", 1.0, 0.3333, 0.2349], ["H", 0.3333, 1.0, 0.2566], ["H", 0.1667, 0.1667, 0.2566], ["H", 0.3333, 0.5, 0.2566], ["H", 0.5, 0.8333, 0.2566], ["H", 0.6667, 0.6667, 0.2566], ["H", 0.6667, 0.1667, 0.2566], ["H", 0.8333, 0.5, 0.2566], ["H", 0.0, 0.8333, 0.2566], ["H", 1.0, 0.3333, 0.2566], ["O", 0.0958, 0.7385, 0.7469], ["La", 0.0309, 0.1842, 0.9313], ["Ga", 0.1765, 0.1632, 0.6535], ["O", 0.5088, 0.5437, 0.9585], ["La", 0.2969, 0.5667, 0.7987], ["O", 0.8385, 0.4274, 0.8924], ["O", 0.1257, 0.7834, 0.9633], ["O", 0.7843, 0.9707, 0.8213], ["O", 0.5554, 0.3229, 0.7966], ["O", 0.4914, 0.5359, 0.7692], ["O", 0.0228, 0.7655, 0.8491], ["O", 0.8445, 0.173, 0.6341], ["O", 0.2682, 0.4804, 0.7062], ["O", 0.6736, 0.5452, 0.9057], ["O", 0.0067, 0.0074, 0.6405], ["O", 0.4269, 0.8047, 0.6853], ["La", 0.7117, 0.7453, 0.9288], ["O", 0.4665, 0.8646, 0.8019], ["La", 0.9188, 0.5663, 0.933], ["O", 0.357, 0.3919, 0.8177], ["La", 0.9793, 0.9508, 0.8546], ["O", 0.2542, 0.1633, 0.6883], ["O", 0.7357, 0.7994, 0.7616], ["La", 0.2388, 0.5524, 0.9336], ["Ga", 0.6485, 0.4735, 0.6478], ["La", 0.2397, 0.1563, 0.7988], ["O", 0.4575, 0.3016, 0.8774], ["Ga", 0.8351, 0.9353, 0.7332], ["Ga", 0.391, 0.8847, 0.7691], ["O", 0.0118, 0.9995, 0.958], ["O", 0.5879, 0.3936, 0.6828], ["Ga", 0.8315, 0.2664, 0.8814], ["O", 0.2761, 0.9554, 0.7805], ["O", 0.6525, 0.6091, 0.8286], ["La", 0.1963, 0.9619, 0.9362], ["O", 0.6489, 0.3156, 0.635], ["Ga", 0.5524, 0.6965, 0.7467], ["O", 0.6702, 0.8648, 0.9643], ["La", 0.0916, 0.2911, 0.7312], ["O", 0.8962, 0.6058, 0.7014], ["Ga", 0.9289, 0.5762, 0.7386], ["O", 0.6808, 0.3364, 0.9578], ["O", 0.6853, 0.1385, 0.9079], ["La", 0.2443, 0.3619, 0.8638], ["La", 0.4748, 0.3888, 0.7261], ["O", 0.2604, 0.2044, 0.7487], ["La", 0.4539, 0.6133, 0.6686], ["O", 0.4582, 0.9787, 0.636], ["La", 0.7873, 0.0028, 0.6673], ["O", 0.9923, 0.4737, 0.6403], ["O", 0.809, 0.6338, 0.6371], ["La", 0.5949, 0.7839, 0.8488], ["O", 0.9891, 0.4493, 0.7278], ["O", 0.6824, 0.9232, 0.7157], ["O", 0.0858, 0.1794, 0.8319], ["O", 0.7564, 0.2445, 0.8454], ["Ga", 0.5366, 0.4784, 0.803], ["O", 0.6548, 0.8161, 0.639], ["O", 0.5221, 0.0246, 0.9611], ["O", 0.3375, 0.1648, 0.9598], ["La", 0.6944, 0.4663, 0.8635], ["Ga", 0.3275, 0.1145, 0.8752], ["O", 0.1387, 0.6189, 0.8175], ["Ga", 0.6982, 0.3406, 0.7717], ["O", 0.0042, 0.9263, 0.7997], ["O", 0.3937, 0.721, 0.7523], ["O", 0.3151, 0.6651, 0.6372], ["O", 0.3145, 0.1618, 0.6321], ["Ga", 0.6885, 0.1808, 0.947], ["O", 0.5652, 0.6249, 0.7127], ["La", 0.4533, 0.1463, 0.6658], ["O", 0.3451, 0.6072, 0.8519], ["Ga", 0.5393, 0.9578, 0.7087], ["O", 0.3682, 0.0041, 0.8993], ["O", 0.8399, 0.1747, 0.9605], ["O", 0.3536, 0.7177, 0.9668], ["O", 0.5016, 0.4898, 0.6343], ["La", 0.4678, 0.3617, 0.9299], ["Ga", 0.5222, 0.9809, 0.896], ["La", 0.0323, 0.7302, 0.7991], ["O", 0.722, 0.2001, 0.7852], ["O", 0.1618, 0.314, 0.6376], ["Ga", 0.006, 0.3224, 0.6501], ["O", 0.8265, 0.679, 0.96], ["Ga", 0.3108, 0.8193, 0.6533], ["O", 0.6557, 0.3364, 0.7341], ["La", 0.1973, 0.9838, 0.7296], ["O", 0.506, 0.9339, 0.8588], ["O", 0.2872, 0.3921, 0.9104], ["La", 0.9208, 0.2335, 0.8087], ["La", 0.2175, 0.6584, 0.7151], ["O", 0.9946, 0.2661, 0.8862], ["O", 0.1565, 0.0774, 0.8919], ["O", 0.8433, 0.5281, 0.7739], ["La", 0.9861, 0.7889, 0.6685], ["O", 0.6371, 0.114, 0.6868], ["O", 0.9202, 0.0743, 0.7614], ["La", 0.8004, 0.3559, 0.6929], ["O", 0.4238, 0.9739, 0.7339], ["O", 0.1141, 0.3707, 0.779], ["Ga", 0.5115, 0.8567, 0.952], ["O", 0.0271, 0.4879, 0.9607], ["La", 0.2213, 0.7425, 0.8619], ["Ga", 0.8466, 0.9289, 0.7894], ["O", 0.1399, 0.6574, 0.9055], ["O", 0.2202, 0.8579, 0.6874], ["O", 0.1746, 0.3412, 0.9622], ["O", 0.4999, 0.82, 0.9136], ["O", 0.3119, 0.059, 0.8383], ["O", 0.7753, 0.848, 0.8816], ["La", 0.5384, 0.0891, 0.821], ["O", 0.9568, 0.9374, 0.7072], ["O", 0.1548, 0.8126, 0.6347], ["O", 0.9575, 0.2465, 0.6862]]}, "definitions": "The barrier for holes is the channel's valence edge less the insulator's, and that for electrons is the insulator's conduction edge less the channel's. By our own rule, the glass's valence edge passes over one filled level for every 20 anions, which in oxides usually puts it 0.2 to 0.7 eV under the highest, and with nitrogen can put it further. Its conduction edge passes over up to as many empty levels that are spread over fewer than ten atoms.", "run_times": ["r²SCAN and HSE06 on the channel's crystal (4 atoms): 11 s on 16 vCPUs (Intel Xeon).", "melt, quench and vibrations of the glass with PET-MAD, 6 runs (100 atoms): 925 to 2,149 s each on 4 vCPUs (AMD EPYC, Intel Xeon).", "r²SCAN relaxation of the glass in the DFT code, 6 runs (100 atoms): 144 to 600 s each on 16 vCPUs (AMD EPYC).", "levels of the glass in the DFT code, once with HSE06 and twice with dielectric-dependent PBE0, 6 runs (100 atoms): 343 to 1,923 s each on 16 vCPUs (AMD EPYC, Intel Xeon).", "melt and quench of the insulator on the channel with PET-MAD, 10 runs (282 atoms): 697 to 1,788 s each on 16 vCPUs (AMD EPYC, Intel Xeon).", "r²SCAN relaxation of the stack in the DFT code, 10 runs (372 atoms): 405 to 843 s each on 16 vCPUs (AMD EPYC, Intel Xeon)."]}